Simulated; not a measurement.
{"formula": "Ag3Au7Zn2", "space_group": "P2/m", "property": "electric field gradients and quadrupole couplings", "method": {"name": "r²SCAN", "program": "dft", "known_error": "These runs use's own PAW data, which differ from the ground state's."}, "notes": ["The gradients are for atoms at rest. Vzz is the tensor's principal value of largest size. A coupling is the size of eQVzz/h, for the isotope's tabulated quadrupole moment Q (Stone, IAEA, INDC(NDS)-0833, 2021). A site's number counts its element's sites in the structure's order.", "Spin–orbit coupling is left out, which can move the gradients at and beside Au. In our tests it moved some heavy elements' by next to nothing, and Bi's in Bi₂Se₃ by over half."], "caution": "Some of these results are doubtful; see the notes after them.", "values": {"sites": {"Ag1": {"Vzz_1e21_V_per_m2": 5.39, "asymmetry": 0.84}, "Ag2": {"Vzz_1e21_V_per_m2": -1.37, "asymmetry": 0.47}, "Au1": {"Vzz_1e21_V_per_m2": 17.9, "asymmetry": 0.55, "Vzz_axis": "at 63° to its shortest bond (to Ag)", "isotope": "197Au", "quadrupole_coupling_size_MHz": 237, "highest_NQR_line_MHz": 124}, "Au2": {"Vzz_1e21_V_per_m2": 4.2, "asymmetry": 0.7, "Vzz_axis": "at 29° to its shortest bond (to Zn)", "isotope": "197Au", "quadrupole_coupling_size_MHz": 55.6, "highest_NQR_line_MHz": 30.0}, "Au3": {"Vzz_1e21_V_per_m2": 15.0, "asymmetry": 0.07, "Vzz_axis": "at 56° to its shortest bond (to Zn)", "isotope": "197Au", "quadrupole_coupling_size_MHz": 199, "highest_NQR_line_MHz": 99.5}, "Au4": {"Vzz_1e21_V_per_m2": 9.6, "asymmetry": 0.48, "Vzz_axis": "at 68° to its shortest bond (to Zn)", "isotope": "197Au", "quadrupole_coupling_size_MHz": 127, "highest_NQR_line_MHz": 65.9}, "Zn": {"Vzz_1e21_V_per_m2": -6.28, "asymmetry": 0.79, "isotope": "67Zn", "quadrupole_coupling_size_MHz": 18.5, "highest_NQR_line_MHz": 5.08}}}, "structure": {"cell": {"a": 4.728, "b": 2.859, "c": 15.702, "beta": 94.1}, "sites": [["Ag", "1a", 0, 0, 0], ["Ag", "2n", 0.2775, 0.5, 0.6204], ["Au", "1e", 0.5, 0.5, 0], ["Au", "2m", 0.2351, 0, 0.451], ["Au", "2m", 0.2549, 0, 0.7859], ["Au", "2n", 0.2252, 0.5, 0.1503], ["Zn", "2m", 0.2593, 0, 0.2922]], "relaxed_in": "r²SCAN", "starting_structure": "a calculated one from the Alexandria database"}, "ground_state": {"method": "r²SCAN", "program": "dft", "energy_above_hull_meV_per_atom": 71, "magnetic_order": "none"}, "notes_on_the_results": {"notes": ["At Au1, a coarser mesh of k-points changes the gradient by 5%.", "At Au2, a coarser mesh of k-points changes the gradient by 20%.", "At Au4, a coarser mesh of k-points changes the gradient by 8%.", "By Löwdin's projections in the DFT code, Au1's d orbitals hold 9.79 electrons, and dxy + dx²−y² − (dxz + dyz)/2 − dz² is −0.06, with z along the axis of Vzz; Au3's d orbitals hold 9.80 electrons, and dxy + dx²−y² − (dxz + dyz)/2 − dz² is −0.03, with z along the axis of Vzz; Au4's d orbitals hold 9.78 electrons, and dxy + dx²−y² − (dxz + dyz)/2 − dz² is −0.03, with z along the axis of Vzz. These counts move charge from anions to cations, so they compare only between sites with like neighbours, and to about 0.03 electron. A positive imbalance makes Vzz more positive, but uneven p orbitals, which aren't counted, often outweigh it.", "The gradient at Au1, Au2, Au3 and Au4 is less sure than the known error says. Those of linear gold(I) were 11 to 38% too small, and those of square-planar gold(III) up to 1.9 mm/s off, most of all where the measured one is near zero.", "At Ag1, Ag2 and Zn, a coarser mesh of k-points may change the gradient by up to a quarter, or by 0.04 × 10²¹ V/m² where it is small.", "Where the asymmetry is near 1, Vzz's sign and axis say little."]}, "run_times": {"this_property": ["r²SCAN single point with electric field gradients (12 atoms, 900 k-points): 35 s on 16 vCPUs (Intel Xeon).", "r²SCAN single point with electric field gradients on a coarser k-mesh as a check (12 atoms, 420 k-points): 60 s on 4 vCPUs (Intel Xeon).", "r²SCAN single point (12 atoms, 420 k-points): 36 s on 16 vCPUs (Intel Xeon).", "Together these used 23 vCPU-minutes."]}}